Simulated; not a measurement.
{"formula": "ZrH2", "space_group": "Fm-3m", "property": "plasma frequency and Fermi velocity", "method": {"name": "r²SCAN", "program": "The DFT code and BoltzTraP2 26.3.1", "known_error": "In our tests on 28 metals, its plasma frequencies missed the measured ones by 13% in the median and were mostly too high, most of all in the magnets Fe and FeSn, at 1.7 and 2.6 times the measured."}, "notes": ["BoltzTraP2 interpolated the bands from 220 irreducible k-points. The sums over the Fermi surface are at 300 K, without spin–orbit coupling. The plasma frequency is Drude's, unscreened. All electrons are taken to have one mean free path λ, which isn't calculated. Correlations that make electrons heavier are left out.", "The remaining notes are on the crystal's structure and ground state.", "A real form can lie above another if it is made at high pressure or temperature. DFT can also misrank two forms, as r²SCAN puts rutile above anatase, and hcp Co above bcc."], "values": {"plasma_frequency_eV": 3.25, "rms_fermi_velocity_1e5_m_per_s": 2.59, "resistivity_times_mean_free_path_1e-16_ohm_m2": 13.5}, "structure": {"cell": {"a": 4.799}, "sites": [["Zr", "4a", 0, 0, 0], ["H", "8c", 0.25, 0.25, 0.25]], "relaxed_in": "r²SCAN", "starting_structure": "a calculated one from the Materials Project"}, "ground_state": {"method": "r²SCAN", "program": "dft", "energy_above_hull_meV_per_atom": 10, "magnetic_order": "none"}, "notes_on_the_results": {"notes": ["On their own k-mesh, these sums have 0.55 states per eV and atom at the Fermi level.", "The remaining notes are on the crystal's structure and ground state.", "The crystal lies 10 meV per atom above another structure of this formula, a measured one (COD 1521837) in space group I4/mmm."]}, "run_times": {"this_property": ["r²SCAN single point with band energies, 3 runs (3 atoms, 12×12×12 k-mesh): from 5 s (bands at 104 k-points) to 6 s (bands at 320 k-points) on 4 vCPUs (AMD EPYC), summing to 16 s.", "BoltzTraP2, band interpolation and Boltzmann transport, 2 runs (3 atoms, 3 bands): 7 s (220 irreducible k-points) and 8 s (104 irreducible k-points) on 4 vCPUs (AMD EPYC).", "Together these used 2.1 vCPU-minutes."]}}